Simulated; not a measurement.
{"formula": "VMn3Pd12", "space_group": "P4/mmm", "property": "Bader charges", "method": {"name": "r²SCAN, with Bader's analysis of the density", "program": "our DFT code", "known_error": "In our tests on over 100 crystals, our DFT code's and VASP's mean charges of an element differed by 0.01 e in the median, and by about 0.3 e at most, in perchlorates, where our DFT code's match a calculation with all the electrons."}, "notes": ["A Bader charge is not an oxidation state: in a salt it's usually smaller, and in an alloy it also counts how the atoms share the space.", "Our own script averages the atoms' charges, and gives any maximum of the density on a bond between two like atoms of a non-metal or metalloid to those atoms.", "Electrons between the atoms, as in an electride, count as an atom's unless the density has a maximum there.", "The remaining notes are on the crystal's structure and ground state.", "r²SCAN can give a metal moments that are too large, or that the real one lacks, and can choose the wrong order."], "values": {"mean_charges_e": {"V": 1.3, "Mn": 0.96, "Pd": -0.35}, "mean_basin_volumes_Å3": {"V": 10.0, "Mn": 10.9, "Pd": 16.1}}, "structure": {"cell": {"a": 3.883, "c": 15.654}, "sites": [["V", "1a", 0, 0, 0], ["Mn", "1b", 0, 0, 0.5], ["Mn", "2g", 0, 0, 0.251], ["Pd", "1c", 0.5, 0.5, 0], ["Pd", "1d", 0.5, 0.5, 0.5], ["Pd", "2h", 0.5, 0.5, 0.248], ["Pd", "4i", 0, 0.5, 0.1214], ["Pd", "4i", 0, 0.5, 0.3746]], "relaxed_in": "r²SCAN", "starting_structure": "a calculated one from the Alexandria database"}, "ground_state": {"method": "r²SCAN", "program": "our DFT code", "energy_above_hull_meV_per_atom": 5, "magnetic_order": "ferrimagnetic"}, "run_times": {"this_property": ["Our DFT code, r²SCAN single point with Bader charges (16 atoms, 864 k-points, spin-polarised): 85 s on 16 vCPUs (AMD EPYC)."]}}